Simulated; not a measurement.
{"formula": "RbNa2BO3", "space_group": "Pmmn", "property": "Seebeck coefficient against doping and temperature", "of": {"carriers": "holes"}, "method": {"name": "Boltzmann equation at a constant relaxation time, on r²SCAN's bands with spin–orbit coupling", "program": "The DFT code and BoltzTraP2 26.3.1", "known_error": "In our only tests with gaps over 1 eV in r²SCAN, on three oxides and TiCoSb, whose gaps reach 2.2 eV, it fell short of all 14 measured coefficients, typically by a third."}, "notes": ["BoltzTraP2 interpolated the bands from 146 k-points that symmetry leaves distinct, and misses further points near the edges by about 1 meV.", "Each mass is that of one parabolic band with as many holes and the same conductivity or Seebeck coefficient.", "The values without an axis are for grains of all orientations side by side.", "While one sign of carrier conducts, the coefficient depends on how the relaxation time changes with energy, and not on its length. The second set of values has scattering in proportion to the density of states, which in doped crystals missed measurements by more, nearly always falling short, and sometimes had the wrong sign.", "Doping only moves the Fermi level in the static crystal's bands, which is crude at 10²¹ per cm³. Phonon drag and polarons are left out, and whether the crystal can be so doped or so heated isn't calculated.", "The remaining notes are on the crystal's structure and ground state.", "The gap in r²SCAN is typically 20 to 30% too narrow, by our tests."], "caution": "Some of these results are doubtful; see the notes after them.", "values": {"net_doping_per_cm3": [1e+18, 1e+19, 1e+20, 1e+21], "seebeck_coefficient_microvolt_per_K": {"300 K": [653, 456, 263, 106], "600 K": [752, 554, 357, 172], "900 K": [796, 598, 400, 206]}, "seebeck_coefficient_with_scattering_by_density_of_states_microvolt_per_K": {"300 K": [588, 390, 200, 48], "600 K": [682, 483, 287, 106], "900 K": [736, 537, 340, 149]}, "seebeck_coefficient_by_axis_microvolt_per_K": {"a": {"300 K": [659, 461, 268, 113], "600 K": [763, 565, 368, 184], "900 K": [807, 608, 410, 216]}, "b": {"300 K": [638, 440, 246, 76], "600 K": [715, 517, 319, 129], "900 K": [755, 557, 358, 162]}, "c": {"300 K": [648, 450, 257, 97], "600 K": [737, 539, 342, 155], "900 K": [780, 581, 383, 188]}}, "conductivity_over_relaxation_time_1e18_per_ohm_m_s": {"300 K": [0.01, 0.1, 1.0, 8.6], "600 K": [0.008, 0.08, 0.79, 7.1], "900 K": [0.0062, 0.062, 0.62, 5.7]}, "conductivity_over_relaxation_time_by_axis_1e18_per_ohm_m_s": {"a": {"300 K": [0.018, 0.18, 1.7, 16], "600 K": [0.015, 0.15, 1.5, 14], "900 K": [0.012, 0.12, 1.2, 11]}, "b": {"300 K": [0.002, 0.02, 0.2, 1.5], "600 K": [0.0013, 0.013, 0.13, 1.0], "900 K": [0.00084, 0.0084, 0.082, 0.68]}, "c": {"300 K": [0.011, 0.11, 1.1, 8.7], "600 K": [0.0079, 0.079, 0.78, 6.7], "900 K": [0.0057, 0.057, 0.56, 5.0]}}, "fermi_level_below_the_valence_band_top_eV": {"300 K": [-0.13, -0.07, -0.01, 0.09], "600 K": [-0.33, -0.21, -0.09, 0.05], "900 K": [-0.55, -0.37, -0.19, 0.0]}, "conductivity_mass_in_electron_masses": {"300 K": [2.8, 2.8, 2.8, 3.3], "600 K": [3.5, 3.5, 3.6, 4.0], "900 K": [4.5, 4.5, 4.6, 5.0]}, "seebeck_mass_in_electron_masses": {"300 K": [3.5, 3.5, 3.5, 3.8], "600 K": [3.7, 3.7, 3.7, 3.8], "900 K": [3.5, 3.5, 3.5, 3.4]}, "highest_power_factor_over_relaxation_time_1e10_W_per_m_K2_s": {"300 K": 9.8, "600 K": 21, "900 K": 24}, "doping_at_that_power_factor_per_cm3": {"300 K": 7e+20, "600 K": 1e+21, "900 K": 1e+21}, "seebeck_coefficient_at_that_power_factor_microvolt_per_K": {"300 K": 128, "600 K": 172, "900 K": 206}, "gap_of_these_bands_eV": 3.84}, "structure": {"origin_choice": 2, "cell": {"a": 5.668, "b": 6.084, "c": 5.526}, "sites": [["Rb", "2a", 0.25, 0.25, 0.1104], ["Na", "4e", 0.25, 0.5187, 0.6343], ["B", "2b", 0.25, 0.75, 0.2133], ["O", "2b", 0.25, 0.75, 0.9639], ["O", "4f", 0.5398, 0.25, 0.655]], "relaxed_in": "r²SCAN", "starting_structure": "a measured one from the Crystallography Open Database"}, "ground_state": {"method": "r²SCAN", "program": "dft", "energy_above_hull_meV_per_atom": 0, "magnetic_order": "none"}, "notes_on_the_results": {"notes": ["The bands have a gap of 3.84 eV, against a gap of 3.84 eV without spin–orbit coupling.", "Within 0.3 eV of their top, the valence bands have maxima at the zone-boundary point k = (0, 0, 0.5) (one valley) and at the zone-boundary point k = (0, 0.5, 0.5) (one valley, 0.08 eV lower). Here k is in the reciprocal axes of the conventional cell. Valleys with a barrier of under 15 meV between them count as one.", "The highest power factor is sought among the dopings of 10¹⁷ to 10²¹ per cm³ that give the coefficient the carriers' own sign, and leave the Fermi level within 0.5 eV of the gap. At 600 and 900 K it is still rising at one of those limits."]}, "run_times": {"this_property": ["r²SCAN+SOC single point with band energies, 3 runs (14 atoms, 54 k-points): from 9 s (bands at 45 k-points) to 15 s (bands at 110 k-points) on 16 vCPUs, summing to 35 s.", "BoltzTraP2, band interpolation and Boltzmann transport (14 atoms, 6 bands, 146 irreducible k-points): 4 s on 4 vCPUs (AMD EPYC).", "BoltzTraP2, band interpolation and search for valleys (14 atoms, 6 bands, 146 irreducible k-points): 2 s on 4 vCPUs (AMD EPYC).", "Together these used 9.7 vCPU-minutes."]}}